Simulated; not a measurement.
{"material": "bilayer AlGeTe", "family": "van der Waals bilayers", "design": {"layer": "AlGeTe"}, "joint": "bilayer AlGeTe", "method": "Two layers in vacuum, at 0 K, with their atoms and lattice relaxed in r²SCAN+rVV10 (PAW, 500 eV, and 700 eV for the lattice). They are also pressed up to 1.2 Å closer and relaxed again, and the lower minimum is kept. Stiffnesses are those between the layers' centres of mass, with each plane of atoms free to move as a whole, and that for shear is the mean of two directions. The parted layers keep the joint's lattice. Where a crystal has two unlike gaps that alternate, only one is calculated. Band gaps are found on a k-mesh, where any spin–orbit shift is r²SCAN's, and any shift to HSE06 is interpolated from a mesh that may be coarser. Energies and forces have no spin–orbit coupling or dipole correction. No other stacking, magnetic order or charge-density wave is sought.", "check_against_measurements": {"summary": "Against the shear modes of few-layer graphene, hBN and 18 stacks of chalcogenides, measured by Raman scattering or pump and probe, the mean shear stiffness was 38% off in a change between two of them, and it met the check's bar only without Bi₂Te₃ (Zhao et al., 2014), which had been set aside beforehand. It was too low in every case, and by 26 to 62% in the tellurides, among them MnBi₂Te₄ (Bartram et al., 2022), the only magnet or ternary, and one crystal's softer direction was threefold off (Froehlicher et al., 2017). Against breathing modes the normal stiffness was too low in 17 of 20 crystals, and most of its error is from Bi₂Te₃ and MnBi₂Te₄, whose measurements others contradict. The gap was 0.15 Å wider on average than 26 bulk crystals' (Crystallography Open Database), or 0.08 Å without the four whose outermost atoms are pnictogens. The work of separation missed its bar, and at 0.19 J/m² off in a change did no better than predicting none.", "properties": {"shear stiffness": {"bar": "met", "least_change_taken_as_resolved": "40%"}, "normal stiffness": {"bar": "missed, with an error in a change of 76% on all 20 crystals, against a bar of 28%, and 104% for predicting no change", "least_change_taken_as_resolved": "80%"}, "gap between the layers": {"bar": "missed, with an error in a change of 0.33 Å, against a bar of 0.15, and 0.64 for predicting no change", "least_change_taken_as_resolved": "0.35 Å"}}, "failed": {"work of separation": "an error in a change of 0.19 J/m², against a bar of 0.10 and 0.19 for predicting no change"}}, "start": "The layers began as they lie in a library's structure of the crystal, which a learned potential had relaxed. The library doesn't list that structure as measured. Their gap began at 3.79 Å. Once relaxed, they were pressed 1.2 Å closer and relaxed again, which led to the same energy, within 0.002 J/m².", "spins": "The calculation has no spin polarisation.", "k_mesh": [15, 15], "values": {"normal_stiffness_GPa_per_nm": 34.8, "breathing_mode_per_cm": 19.2, "breathing_mode_share_of_rigid_motion": 0.99, "shear_stiffness_GPa_per_nm": 10.4, "shear_modes_per_cm": [10.5, 10.5], "gap_between_outermost_nuclei_angstrom": 3.597, "nearest_atoms": "Te–Te", "nearest_distance_angstrom": 4.29, "work_of_separation_J_per_m2": 0.239, "rigid_pull_angstrom_and_J_per_m2": [[-0.363, 0.0362], [-0.183, 0.0077], [-0.003, 0.0], [0.177, 0.0051], [0.357, 0.0176], [0.537, 0.034], [0.717, 0.0518], [0.897, 0.0696], [1.077, 0.0865]], "one_layer_as_it_lies_in_the_joint": {"method": "HSE06 plus r²SCAN's spin–orbit shift", "band_gap_eV": 1.73}, "bilayer": {"method": "HSE06 plus r²SCAN's spin–orbit shift", "band_gap_eV": 1.54}}, "structure_before_relaxing": {"lattice_angstrom": [[4.1255, 0.0, 0.0], [-2.0628, 3.5728, 0.0], [0.0, 0.0, 34.56]], "symbols": ["Al", "Ge", "Te", "Ge", "Al", "Te", "Al", "Ge", "Te", "Ge", "Al", "Te"], "positions_angstrom": [[0.0, 0.0, 8.36], [0.0, 0.0, 10.842], [2.063, 1.191, 7.107], [0.0, 2.382, 11.65], [0.0, 2.382, 14.132], [2.063, 1.191, 15.386], [2.063, 1.191, 20.428], [2.063, 1.191, 22.91], [0.0, 2.382, 19.174], [0.0, 0.0, 23.718], [0.0, 0.0, 26.2], [0.0, 2.382, 27.453]], "layer": [0, 0, 0, 0, 0, 0, 1, 1, 1, 1, 1, 1]}, "structure": {"lattice_angstrom": [[4.0549, 0.0, 0.0], [-2.0274, 3.5116, 0.0], [0.0, 0.0, 34.56]], "symbols": ["Al", "Ge", "Te", "Ge", "Al", "Te", "Al", "Ge", "Te", "Ge", "Al", "Te"], "positions_angstrom": [[0.0, 0.0, 8.492], [0.0, 0.0, 10.944], [2.027, 1.171, 7.23], [0.0, 2.341, 11.768], [0.0, 2.341, 14.219], [2.027, 1.171, 15.483], [2.027, 1.171, 20.344], [2.027, 1.171, 22.795], [0.0, 2.341, 19.08], [0.0, 0.0, 23.619], [0.0, 0.0, 26.071], [0.0, 2.341, 27.333]], "layer": [0, 0, 0, 0, 0, 0, 1, 1, 1, 1, 1, 1]}, "run_times": ["r²SCAN+rVV10 relaxation of the lattice in the DFT code, 2 runs (12 atoms): 95 to 256 s each on 16 vCPUs (AMD EPYC, Intel Xeon).", "r²SCAN+rVV10 relaxation (12 atoms): 11 s on 16 vCPUs (AMD EPYC).", "r²SCAN+rVV10 relaxation, 2 runs (6 atoms): 53 to 54 s each on 4 vCPUs (AMD EPYC).", "r²SCAN+rVV10 single points, 7 runs (12 atoms): 32 to 721 s each on 16 vCPUs (AMD EPYC, Intel Xeon).", "r²SCAN+rVV10 band edges, 4 runs (6 to 12 atoms): 4 to 15 s each on 16 vCPUs (AMD EPYC).", "r²SCAN spin–orbit band edges, 2 runs (6 to 12 atoms): 53 to 61 s each on 16 vCPUs (AMD EPYC, Intel Xeon).", "HSE06 band edges, 2 runs (6 to 12 atoms): 38 to 62 s each on 16 vCPUs (AMD EPYC, Intel Xeon)."]}